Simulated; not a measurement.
{"formula": "Zn2GeF6", "space_group": "P-31m", "property": "large polarons", "method": {"name": "r²SCAN, by Fröhlich's model and Feynman's solution of it, from the band masses, the Born charges and the vibrations at Γ", "program": "dft", "known_error": "In our tests on six simple semiconductors and halides, the electrons' coupling lay within 20% of the value that follows from measurements in five (listed by Devreese, arXiv:cond-mat/0004497) and was half of it in CuCl (whose measured phonon we took from memory), and holes, edges of d or f bands and compounds of Pb, Bi or Po weren't tested."}, "notes": ["The remaining notes are on the crystal's structure and ground state.", "The gap of a halide in r²SCAN is typically 25 to 35% too narrow, by our tests."], "caution": "Some of these results are doubtful; see the notes after them.", "structure": {"cell": {"a": 5.279, "c": 4.768}, "sites": [["Zn", "2c", "1/3", "2/3", 0], ["Ge", "1b", 0, 0, 0.5], ["F", "6k", 0.351, 0, 0.2282]], "relaxed_in": "r²SCAN", "starting_structure": "a calculated one from the Alexandria database"}, "values": {"electron_frohlich_coupling": null, "electron_polaron_binding_meV": null, "electron_polaron_mass_m_e": null, "hole_frohlich_coupling": null, "hole_polaron_binding_meV": null, "hole_polaron_mass_m_e": null, "mean_longitudinal_polar_phonon_meV": null}, "ground_state": {"method": "r²SCAN", "program": "dft", "energy_above_hull_meV_per_atom": 108, "magnetic_order": "none"}, "notes_on_the_results": {"notes": ["A vibration at Γ is imaginary, at 111i cm⁻¹, so the crystal would distort. That vibration's kinetic energy is 67% F and 33% Ge. The model can't be solved with that vibration. ε∞, which doesn't depend on the vibrations, is 2.88."]}, "run_times": {"this_property": ["r²SCAN DFPT Γ-point phonons, permittivity and Born charges with their ground state (9 atoms, 96 k-points, further k-points of its own for the field's response): 18 s on 16 vCPUs (Intel Xeon).", "r²SCAN single point with band energies, 3 runs (9 atoms, 96 k-points): from 4 s (bands at 1 k-point) to 14 s (bands at 197 k-points) on 4 vCPUs (AMD EPYC), summing to 25 s.", "Together these used 6.5 vCPU-minutes."]}}